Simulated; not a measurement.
{"formula": "Rh5CuIn4", "space_group": "P4/mmm", "property": "relaxed structure and formation energy", "method": {"name": "r²SCAN", "program": "dft", "known_error": "On alloys and other crystals with few anions or none in our tests, it missed measured formation enthalpies by 0.05 eV per atom and volumes by 1.5% on average. Its competing phases and elements may have used any of our builds. Put on one zero, their energies agreed within 0.13 meV per atom in nine of ten, but about one magnetic run in fifty ended in another state."}, "notes": ["The hull is built from a list of measured and predicted phases of these elements, in the same method. Most of those were relaxed by a learned potential and then loosely by DFT, which in a few left the potential's cell as it was.", "In our tests the cohesive energies of 22 transition metals missed by 0.4 eV per atom on average, and a compound carries its elements' errors in proportion.", "The states at the Fermi level are averaged over about 0.1 eV.", "A label such as Rh1 counts that element's sites, in the structure's order.", "The formation energy is relative to fcc Rh, fcc Cu and tetragonal In.", "Our list of phases has no other structure of this formula, so none was compared."], "caution": "Some of these results are doubtful; see the notes after them.", "structure": {"cell": {"a": 3.178, "c": 15.543}, "sites": [["Rh", "1a", 0, 0, 0], ["Rh", "2g", 0, 0, 0.2061], ["Rh", "2g", 0, 0, 0.4117], ["Cu", "1d", 0.5, 0.5, 0.5], ["In", "2h", 0.5, 0.5, 0.1044], ["In", "2h", 0.5, 0.5, 0.3145]], "relaxed_in": "r²SCAN", "before_relaxation": {"source": "a guess, made by putting other elements into a known structure and scaling its cell", "space_group": "P4/mmm", "cell": {"a": 3.137, "c": 16.313}, "sites": [["Rh", "1a", 0, 0, 0], ["Rh", "2g", 0, 0, 0.1907], ["Rh", "2g", 0, 0, 0.3795], ["Cu", "1d", 0.5, 0.5, 0.5], ["In", "2h", 0.5, 0.5, 0.0975], ["In", "2h", 0.5, 0.5, 0.2935]]}}, "values": {"formation_energy_eV_per_atom": -0.406, "energy_above_hull_meV_per_atom": 24, "cohesive_energy_eV_per_atom": 4.47, "band_gap_eV": 0.0, "states_at_fermi_level_per_eV_per_atom": 0.39, "unenhanced_sommerfeld_coefficient_mJ_per_K2_per_mol_of_atoms": 0.93, "density_g_per_cm3": 10.97, "volume_Å3_per_atom": 15.7, "magnetic_order": "none", "dimensions_of_bonding": 3, "is_polar": false, "nearest_neighbours_Å": {"Rh–Cu": 2.63, "Rh–In": 2.71}, "neighbours": {"Rh1": "8 In at 2.77 Å and 6 Rh (4 at 3.18 and 2 at 3.20 Å)", "Rh2": "8 In (4 at 2.75 and 4 at 2.81 Å) and 6 Rh (4 at 3.18, 1 at 3.19 and 1 at 3.20 Å)", "Rh3": "4 Cu at 2.63 Å, 4 In at 2.71 Å and 6 Rh (1 at 2.75, 4 at 3.18 and 1 at 3.19 Å)", "Cu": "8 Rh at 2.63 Å and 2 In at 2.88 Å", "In1": "8 Rh (4 at 2.75 and 4 at 2.77 Å) and 6 In (4 at 3.18, 1 at 3.25 and 1 at 3.26 Å)", "In2": "8 Rh (4 at 2.71 and 4 at 2.81 Å), 1 Cu at 2.88 Å and 5 In (4 at 3.18 and 1 at 3.26 Å)"}, "shortest_distances_of_other_pairs_Å": {"Cu–Cu": 3.18}, "lowest_mixture_of_other_formulas": [{"formula": "Rh6CuIn5", "space_group": "Cmmm", "share_of_atoms": 0.96, "formation_energy_eV_per_atom": -0.448, "structure_is_from": "Alexandria"}, {"formula": "Cu", "share_of_atoms": 0.02}, {"formula": "Rh", "share_of_atoms": 0.02}], "energy_above_that_mixture_meV_per_atom": 24}, "notes_on_the_results": {"notes": ["DFT reaches this structure both by itself and after a learned potential has taken the relaxation's first steps. No distortion of lower symmetry was looked for, except any that an order of spins or orbitals brings, so the crystal may be unstable against one.", "The crystal's relaxation moved far from the starting structure.", "The relaxed crystal is itself among the listed phases, one from Alexandria.", "No lower state came from starting with parallel or opposed spins."]}, "run_times": {"relaxation_and_ground_state": ["The learned potential PET-MAD, first guess at the structure, which DFT may not use (10 atoms): 17 s on 4 vCPUs (AMD EPYC).", "r²SCAN single point, 8 runs (10 atoms): from 11 s (50 k-points, spin-polarised) to 37 s (256 k-points, spin-polarised, light settings) on 4 vCPUs (Intel Xeon), summing to 3.1 min.", "r²SCAN single point, 4 runs (20 atoms, 128 k-points, spin-polarised, light settings): 8 to 30 s each on 16 vCPUs, summing to 72 s.", "r²SCAN relaxation (10 atoms, 288 k-points, 4 steps): 9 s on 16 vCPUs (Intel Xeon).", "r²SCAN relaxation (10 atoms, 98 k-points, 6 steps): 17 s on 4 vCPUs (Intel Xeon).", "r²SCAN single point with band energies (10 atoms, 288 k-points, bands at 162 k-points): 9 s on 16 vCPUs (Intel Xeon).", "Together these used 39 vCPU-minutes."]}}